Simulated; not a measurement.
{"formula": "IrZnGa2", "space_group": "Cmcm", "property": "electric field gradients and quadrupole couplings", "method": {"name": "r²SCAN", "program": "dft", "known_error": "These runs use's own PAW data, which differ from the ground state's."}, "notes": ["The gradients are for atoms at rest. Vzz is the tensor's principal value of largest size. A coupling is the size of eQVzz/h, for the isotope's tabulated quadrupole moment Q (Stone, IAEA, INDC(NDS)-0833, 2021).", "Spin–orbit coupling is left out, which can move the gradients at and beside Ir. In our tests it moved some heavy elements' by next to nothing, and Bi's in Bi₂Se₃ by over half."], "caution": "Some of these results are doubtful; see the notes after them.", "structure": {"cell": {"a": 3.097, "b": 9.484, "c": 8.234}, "sites": [["Ir", "4c", 0, 0.2384, 0.25], ["Zn", "4c", 0, 0.9625, 0.25], ["Ga", "8f", 0, 0.3657, 0.5325]], "relaxed_in": "r²SCAN", "starting_structure": "a calculated one from the Alexandria database"}, "values": {"sites": {"Ir": {"Vzz_1e21_V_per_m2": 20.7, "asymmetry": 0.57, "Vzz_axis": "along a", "isotope": "191Ir", "quadrupole_coupling_size_MHz": 408, "highest_NQR_line_MHz": 215}, "Zn": {"Vzz_1e21_V_per_m2": -9.29, "asymmetry": 0.46, "isotope": "67Zn", "quadrupole_coupling_size_MHz": 27.4, "highest_NQR_line_MHz": 7.92}, "Ga": {"Vzz_1e21_V_per_m2": -6.97, "asymmetry": 0.29, "isotope": "69Ga", "quadrupole_coupling_size_MHz": 28.8, "highest_NQR_line_MHz": 14.6}}}, "ground_state": {"method": "r²SCAN", "program": "dft", "energy_above_hull_meV_per_atom": 96, "magnetic_order": "none"}, "notes_on_the_results": {"notes": ["By Löwdin's projections in the DFT code, Ir's d orbitals hold 8.21 electrons, and dxy + dx²−y² − (dxz + dyz)/2 − dz² is +0.13, with z along the axis of Vzz. These counts move charge from anions to cations, so they compare only between sites with like neighbours, and to about 0.03 electron. A positive imbalance makes Vzz more positive, but uneven p orbitals, which aren't counted, often outweigh it.", "The gradient at Ir is less sure than the known error says.", "At Zn and Ga, a coarser mesh of k-points may change the gradient by up to a quarter, or by 0.04 × 10²¹ V/m² where it is small.", "The remaining notes are on the crystal's structure and ground state.", "The crystal lies 96 meV per atom above another structure of this formula, one from our own calculations in space group P4_2/mnm."]}, "run_times": {"this_property": ["r²SCAN single point with electric field gradients (8 atoms, 3,402 k-points): 2.3 min on 4 vCPUs (Intel Xeon).", "r²SCAN single point with electric field gradients on a coarser k-mesh as a check (8 atoms, 1,500 k-points): 33 s on 4 vCPUs (Intel Xeon).", "r²SCAN single point (8 atoms, 800 k-points): 34 s on 4 vCPUs (AMD EPYC).", "Together these used 14 vCPU-minutes."]}}